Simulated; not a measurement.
{"formula": "La2AgGa", "space_group": "Fm-3m", "property": "magnetic ground state among collinear orders", "method": {"name": "r²SCAN", "program": "dft", "known_error": "On metals with no moment on V to Ni or in an f shell in our tests, it told rightly whether a magnet has a net moment or is an antiferromagnet in 4 of 7, gave moments to 7 of 18 that have no magnetic order, and made weak magnets' moments several times too large. Its competing phases and elements may have used any of our builds. Put on one zero, their energies agreed within 0.13 meV per atom in nine of ten, but about one magnetic run in fifty ended in another state."}, "notes": ["The moments are spins alone, and a site's is that within a sphere whose radius is about 0.4 of its atom's shortest bond.", "The polarisation is averaged over about 0.1 eV.", "This is the lowest state found from six collinear starts."], "caution": "Some of these results are doubtful; see the notes after them.", "structure": {"cell": {"a": 7.61}, "sites": [["La", "8c", 0.25, 0.25, 0.25], ["Ag", "4a", 0, 0, 0], ["Ga", "4b", 0.5, 0.5, 0.5]], "relaxed_in": "r²SCAN", "starting_structure": "a calculated one from the Materials Project"}, "values": {"magnetic_order": "ferromagnetic", "kind_of_order_is_decided_in_this_method": false, "net_moment_μB_per_formula_unit": 0.27, "magnetisation_T": 0.029, "site_moments_μB": {"La": 0.07}, "spin_polarisation_at_fermi_level_percent": 35}, "ground_state": {"method": "r²SCAN", "program": "dft", "energy_above_hull_meV_per_atom": 25}, "notes_on_the_results": {"notes": ["Its moments are too faint for the states to be ranked, so the kind of order isn't decided.", "DFT often gives a metal weak moments that the real one lacks, so this one's may not be real."]}}